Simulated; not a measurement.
{"formula": "Rb3Cd4F12", "space_group": "Im-3m", "property": "Bader charges", "method": {"name": "r²SCAN, with Bader's analysis of the density", "program": "our DFT code", "known_error": "In our tests on over 100 crystals, our DFT code's and VASP's mean charges of an element differed by 0.01 e in the median, and by about 0.3 e at most, in perchlorates, where our DFT code's match a calculation with all the electrons."}, "notes": ["A Bader charge is not an oxidation state: in a salt it's usually smaller, and in an alloy it also counts how the atoms share the space.", "Our own script averages the atoms' charges, and gives any maximum of the density on a bond between two like atoms of a non-metal or metalloid to those atoms.", "Electrons between the atoms, as in an electride, count as an atom's unless the density has a maximum there."], "caution": "The crystal's structure or ground state is in some doubt; see the notes after the results.", "values": {"mean_charges_e": {"Rb": 0.91, "Cd": 1.56, "F": -0.75}, "mean_basin_volumes_Å3": {"Rb": 24.4, "Cd": 13.6, "F": 15.5}}, "structure": {"cell": {"a": 8.726}, "sites": [["Rb", "6b", 0, 0.5, 0.5], ["Cd", "8c", 0.25, 0.25, 0.25], ["F", "24h", 0, 0.2597, 0.2597]], "relaxed_in": "r²SCAN", "starting_structure": "a calculated one from the Alexandria database"}, "ground_state": {"method": "r²SCAN", "program": "our DFT code", "energy_above_hull_meV_per_atom": 10, "magnetic_order": "none"}, "notes_on_the_results": {"notes": ["The basins leave out 6% of the cell, where the density is under 0.001 electrons per bohr³.", "The remaining notes are on the crystal's structure and ground state.", "By the formula's charges, its anions' p bands have holes, which r²SCAN tends to spread too far. A real crystal would probably trap those, on single anions or between two, and so have a gap."]}, "run_times": {"this_property": ["Our DFT code, r²SCAN single point with Bader charges (19 atoms, 7×7×7 k-mesh): 22 s on 4 vCPUs (Intel Xeon)."]}}